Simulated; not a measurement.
{"formula": "CuRhSnS4", "space_group": "Imma", "property": "lattice thermal conductivity", "of": {"temperature_K": 600}, "method": {"name": "the phonons' Boltzmann equation with three-phonon, four-phonon and isotope scattering, and wave-like tunnelling between branches, on forces from r²SCAN", "program": "The DFT code, phono3py 4.13 and FourPhonon 1.3, with our own scripts for the force constants", "known_error": "In our test of r²SCAN near 300 K on 44 crystals that are bonded in three dimensions, it lay typically 13% above single crystals' measured values and 50% above polycrystals', and one in ten was off by a factor of 2."}, "notes": ["The crystal is taken as perfectly ordered, and any mixing of its elements on one kind of site, as in a solid solution, would usually lower the conductivity, and greatly if their masses differ widely.", "The conductivity is a mean over directions, for the perfect lattice as it is at 0 K, whether or not that survives to this temperature.", "The force constants were fitted to the forces in 100 randomly displaced supercells, with Born charges found by perturbation theory with r²SCAN.", "The strongest bonds set the cubic forces' share, which says little of a loosely held atom.", "The carriers' medians are weighted by the heat that each mode carries, and that of the free path needn't be the product of the other two. These medians follow whichever modes still carry the heat, so more scattering can raise them.", "Branches are counted from the lowest at each wavevector.", "The phonons' mesh has 490 wavevectors, and a listed mode's share of the heat is that of all its equivalent wavevectors together. The modes nearest Γ also stand for the longer waves that the mesh misses, so their shares, and those of the lowest frequencies, depend on the mesh. The four-phonon rates are sampled at random, so the lifetime and share of a mode that is scattered mostly that way can be far off.", "Tunnelling between branches is in the conductivity, and is left out of the shares of the heat and of the medians.", "An element's sites are numbered in the order in which the structure lists them.", "Wavevectors q are in the reciprocal axes of the conventional cell.", "The values leave out spin–orbit coupling.", "The remaining notes are on the crystal's structure and ground state.", "r²SCAN puts Cu's and Ag's filled d levels too high, so such a compound's gap is typically 0.6 to 1.1 eV too narrow, and can close."], "structure": {"cell": {"a": 7.175, "b": 7.209, "c": 10.108}, "sites": [["Cu", "4e", 0, 0.25, 0.6304], ["Rh", "4c", 0.25, 0.25, 0.25], ["Sn", "4a", 0, 0, 0], ["S", "8h", 0, 0.0265, 0.2498], ["S", "8i", 0.2487, 0.25, 0.4864]], "relaxed_in": "r²SCAN", "starting_structure": "a calculated one from the Alexandria database"}, "values": {"conductivity_W_per_m_K": 3.4, "conductivity_by_axis_W_per_m_K": {"a": 3.6, "b": 3.3, "c": 3.4}, "isotopically_pure_conductivity_W_per_m_K": 3.4, "conductivity_in_100_nm_grains_W_per_m_K": 2.2, "conductivity_by_axis_within_one_100_nm_grain_W_per_m_K": {"a": 2.4, "b": 2.1, "c": 2.1}, "frequency_below_which_heat_is_carried_in_100_nm_grains_cm-1": {"50%": 56, "90%": 146}, "percent_of_heat_by_the_lowest_three_branches_in_100_nm_grains": 78, "lattice_thermal_diffusivity_mm2_per_s": 1.6, "isochoric_heat_capacity_MJ_per_m3_K": 2.15, "heat_carriers": {"median_free_path_nm": 46, "median_speed_km_per_s": 2.7, "median_lifetime_ps": 16, "percent_of_heat_capacity_that_carries_half_the_heat": 0.49}, "frequency_below_which_heat_is_carried_cm-1": {"50%": 44, "90%": 118}, "percent_of_heat_by_frequency_cm-1": {"0 to 20": 6, "20 to 40": 38, "40 to 60": 27, "60 to 80": 16, "80 to 100": 2, "100 to 120": 2, "120 to 140": 3, "140 to 160": 2, "160 to 180": 1, "over 180": 5}, "percent_of_heat_by_branch": {"1": 35, "2": 36, "3": 16, "4": 1, "5": 0, "6": 1, "7 to 42": 12}, "modes_that_carry_the_most_heat": [{"branch": 1, "at": "q = (0, 1/7, 0)", "equivalent_wavevectors": 2, "frequency_cm-1": 18, "speed_km_per_s": 2.7, "lifetime_ps": 130, "percent_of_heat": 3.4}, {"branch": 2, "at": "q = (1/7, 0, 1/5)", "equivalent_wavevectors": 4, "frequency_cm-1": 27, "speed_km_per_s": 2.8, "lifetime_ps": 63, "percent_of_heat": 3.2}, {"branch": 1, "at": "q = (0, 0, 1/5)", "equivalent_wavevectors": 2, "frequency_cm-1": 20, "speed_km_per_s": 3.0, "lifetime_ps": 90, "percent_of_heat": 3.0}, {"branch": 1, "at": "q = (1/7, 1/7, 1/5)", "equivalent_wavevectors": 8, "frequency_cm-1": 32, "speed_km_per_s": 2.8, "lifetime_ps": 32, "percent_of_heat": 3.0}, {"branch": 2, "at": "q = (1/7, 1/7, 1/5)", "equivalent_wavevectors": 8, "frequency_cm-1": 36, "speed_km_per_s": 3.0, "lifetime_ps": 24, "percent_of_heat": 2.6}, {"branch": 3, "at": "q = (1/7, 0, 0)", "equivalent_wavevectors": 2, "frequency_cm-1": 37, "speed_km_per_s": 5.4, "lifetime_ps": 23, "percent_of_heat": 2.5}, {"branch": 2, "at": "q = (1/7, 0, 0)", "equivalent_wavevectors": 2, "frequency_cm-1": 22, "speed_km_per_s": 3.2, "lifetime_ps": 63, "percent_of_heat": 2.5}, {"branch": 2, "at": "q = (0, 1/7, 0)", "equivalent_wavevectors": 2, "frequency_cm-1": 21, "speed_km_per_s": 3.1, "lifetime_ps": 69, "percent_of_heat": 2.5}], "heat_capacity_weighted_anharmonic_linewidth_percent_of_frequency": 3.1, "that_linewidth_without_four_phonon_scattering_percent": 2.1, "cubic_forces_at_classical_thermal_displacements_percent_of_harmonic": 22, "four_phonon_percent_of_heat_carrying_phonons_scattering": 15, "tunnelling_percent_of_conductivity": 7}, "ground_state": {"method": "r²SCAN", "program": "dft", "energy_above_hull_meV_per_atom": 0, "magnetic_order": "none"}, "notes_on_the_results": {"notes": ["The conductivity would be 22% higher without four-phonon scattering, and unchanged in the relaxation-time approximation.", "Our own correction for the longest sound waves, which phono3py's mesh samples poorly, gives 17% of the conductivity.", "The grains' walls are taken to scatter every phonon. The conductivity in grains includes 0.23 W/(m K) of tunnelling, which was calculated again with the walls' scattering added to the modes' widths. The values by axis within one grain include tunnelling.", "Tunnelling isn't calculated again for the mean values without four-phonon scattering and with one isotope of each element, but is held at 0.23 W/(m K).", "By the fitted force constants, the lowest optical mode at Γ is 79 cm⁻¹, moving the atoms mostly along a, with 81% of its kinetic energy on Sn and 13% on S (12% on S2); and the lowest mode of the waves that double the cell, at q = (1/2, 0, 1/2), is 57 cm⁻¹, moving the atoms mostly along b, with 62% of its kinetic energy on Sn, 22% on S (17% on S2) and 11% on Cu. A mode can be low because its atoms are heavy, so these shares needn't show which atom is held most loosely.", "A separate calculation of its harmonic spectrum, by frozen waves, found no imaginary mode at its own wavevectors."]}, "run_times": {"this_property": ["Drawing of randomly displaced supercells: 2 s on 4 vCPUs (Intel Xeon).", "r²SCAN single point, 104 runs: from 9 s (42 atoms, 9 k-points) to 34 s (70 atoms, 16 k-points) on 16 vCPUs (AMD EPYC), summing to 30 min.", "r²SCAN DFPT permittivity and Born charges with their ground state (14 atoms, 108 k-points, further k-points of its own for the field's response): 49 s on 16 vCPUs (AMD EPYC).", "phono3py and FourPhonon, phonon Boltzmann transport with three-phonon scattering and randomly sampled four-phonon processes, after a fit of force constants to given forces (14 atoms, 490 three-phonon q-points): 4.2 min on 16 vCPUs (AMD EPYC).", "Together these used 9.3 vCPU-hours."]}}